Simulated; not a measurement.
{"formula": "Ba12SrAg5", "space_group": "Immm", "property": "orbital make-up of the electronic states", "method": {"name": "r²SCAN, with Löwdin's projections of the states", "program": "our DFT code", "known_error": "In our tests on 61 crystals, our DFT code and VASP agreed within 0.05 eV on a centre and 1 point on a share nine times in ten, but another choice of orbitals often changes a share by 10 to 60% of itself, and typically moves a centre by 0.1 eV, or by 0.3 for an early metal's d and 0.7 for a metal's p."}, "notes": ["Our DFT code projects the states on free atoms' orbitals, made orthogonal by Löwdin's method, and our own script averages over energy, so counts and shares are approximate.", "The remaining notes are on the crystal's structure and ground state.", "r²SCAN can give a metal moments that are too large, or that the real one lacks, and can choose the wrong order."], "caution": "Some of these results are doubtful; see the notes after them.", "structure": {"cell": {"a": 11.574, "b": 12.057, "c": 12.592}, "sites": [["Ba", "8l", 0, 0.1867, 0.2996], ["Ba", "8m", 0.3141, 0, 0.1783], ["Ba", "8n", 0.2019, 0.3231, 0], ["Sr", "2a", 0, 0, 0], ["Ag", "2c", 0.5, 0.5, 0], ["Ag", "4h", 0, 0.3781, 0.5], ["Ag", "4j", 0.5, 0, 0.3858]], "relaxed_in": "r²SCAN", "starting_structure": "a calculated one from the Alexandria database"}, "values": {"filled_shells": null, "shares_at_the_fermi_level_percent": null}, "ground_state": {"method": "r²SCAN", "program": "our DFT code", "energy_above_hull_meV_per_atom": 26, "magnetic_order": "ferromagnetic", "kind_of_order_is_decided_in_this_method": false}, "notes_on_the_results": {"notes": ["A run for this analysis departs from the ground state's: a moment differs by 1.19 μB. So one of the two isn't converged, or they are in different states. For that reason its figures, which follow, don't count as the crystal's values. Filled states per atom, of the shells that this analysis covers, with their centre, and in brackets their mean energies around the 10% and the 90% mark: Ba 5p, 6.0 electrons at −14.67 eV (−14.87 to −14.50); Ag 4d, 9.9 electrons at −4.99 eV (−5.43 to −4.65). Energies are from the Fermi level, and states are counted down to −12 eV, or −17 for Ba 5p. A shell may have gaps between its marks, and a little weight in a distant band can pull either one far out.", "A run for this analysis departs from the ground state's: a moment differs by 1.19 μB. So one of the two isn't converged, or they are in different states. For that reason its figures, which follow, don't count as the crystal's values. States at the Fermi level, per eV and per atom of each element: Ba 5d 1.089, Sr 4d 0.773 and Ag 4d 0.021. So the states there are 79% Ba 5d, 5% Sr 4d, 1% Ag 4d and 16% in other orbitals. The d shells of Ba and Sr are wide enough to take in part of their neighbours' states, so their shares can be too high. All the states, of both spins, per eV and atom: 0.919 at the Fermi level. Below it they average 0.938 over 0.3 eV and 0.701 over 1.5 eV, and above it 1.372 and 1.520. Within 1.5 eV of the Fermi level, and averaged over about 0.1 eV, that density is highest (2.11) at +0.70 eV, and stays above half of that from +0.03 to +1.23 eV. It is lowest (0.076) at the lower end of that range."]}, "run_times": {"this_property": ["Our DFT code, r²SCAN single point with density of states, 8 runs (18 atoms, 8×8×8 k-mesh for the density of states, spin-polarised): from 6.1 min (5×5×5 k-mesh) to 14 min (7×7×7 k-mesh) on 16 vCPUs (AMD EPYC), summing to 77 min.", "Of these, the runs added for the analysis of the shells (methods run: r²SCAN) used 11 vCPU-hours.", "Of these, the runs added for the analysis of the Fermi level (methods run: r²SCAN) used 10 vCPU-hours.", "A calculation may also rest on runs that weren't added for it."]}}